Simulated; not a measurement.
{"formula": "TlCuCdS2", "space_group": "P2/c", "property": "spin–orbit splittings at the band edges", "method": {"name": "r²SCAN with spin–orbit coupling", "program": "dft", "known_error": "In our tests on 11 semiconductors with no atom heavier than tellurium, r²SCAN's split-off energies were typically 5% under the measured ones (in Carrier and Wei, arXiv:cond-mat/0403409), while its gaps are usually too narrow, and its spin splittings have had only one test against measurement (Sakano et al., arXiv:1205.3005)."}, "notes": ["The bands, and so the gap, were made self-consistent with spin–orbit coupling, with no atom moved.", "The crystal has an inversion, which with time reversal keeps every level twofold, so no band's spins are split.", "Coordinates of k are in the reciprocal axes of the conventional cell.", "The remaining notes are on the crystal's structure and ground state.", "r²SCAN+rVV10 puts Cu's and Ag's filled d levels too high, so such a compound's gap is typically 0.6 to 1.1 eV too narrow, and can close.", "With spin–orbit coupling a gap in r²SCAN+rVV10 is usually too narrow, so it needn't be nearer the real one than the gap without."], "values": {"r²SCAN_gap_without_the_coupling_eV": 1.56, "r²SCAN_gap_with_the_coupling_eV": 1.44, "valence_top_at": "near k = (0, 0.46, 0)", "conduction_bottom_at": "zone-boundary point k = (0.5, 0, 0)", "valence_spin_splitting_meV": 0, "valence_spin_splitting_coefficient_α_eV_Å": 0, "conduction_spin_splitting_meV": 0, "conduction_spin_splitting_coefficient_α_eV_Å": 0}, "structure": {"cell": {"a": 7.003, "b": 5.202, "c": 6.892, "beta": 105.94}, "sites": [["Tl", "2e", 0, 0.2948, 0.25], ["Cu", "2b", 0.5, 0.5, 0], ["Cd", "2f", 0.5, 0.9858, 0.25], ["S", "4g", 0.2683, 0.222, 0.942]], "relaxed_in": "r²SCAN+rVV10", "starting_structure": "a calculated one from the Alexandria database"}, "ground_state": {"method": "r²SCAN+rVV10", "program": "dft", "energy_above_hull_meV_per_atom": 72, "magnetic_order": "none"}, "notes_on_the_results": {"notes": ["Without the coupling, neither edge is a threefold level that lies clear of the other bands, so no split-off energy is given."]}, "run_times": {"this_property": ["r²SCAN single point, 2 runs (10 atoms): 11 s (48 k-points) and 14 s (168 k-points) on 4 vCPUs (Intel Xeon).", "r²SCAN single point with band energies (10 atoms, 48 k-points, bands at 101 k-points): 13 s on 16 vCPUs (Intel Xeon).", "r²SCAN single point with band energies, 2 runs (10 atoms, 48 k-points): 16 s (bands at 15 k-points) and 19 s (bands at 30 k-points) on 4 vCPUs (Intel Xeon).", "r²SCAN+SOC single point with band energies (10 atoms, 48 k-points, with a search for the band edges over many further k-points): 8 s on 16 vCPUs (AMD EPYC).", "Together these used 9.6 vCPU-minutes."]}}